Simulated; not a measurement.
{"material": "amorphous La₈₅Al₁₅ oxide", "nominal_atomic_percent": {"Al": 6.0, "La": 34.0, "O": 60.0}, "how_its_cells_were_made": "The learned potential PET-MAD-S 1.6 cooled 6 melts of about 100 atoms (starting temperature 3700 to 4000 K) at 82 to 89 K/ps, with its pressure corrected to DFT's, to 45% of their starting temperature, and then to 300 K in a few ps. VASP, in r²SCAN+rVV10 without spin, then relaxed each glass's atoms and volume at 0 K. Springs kept the hot anions from pairing. So fast a quench leaves more disorder than a real glass has, and the composition may really crystallise or unmix.", "cell": "Number 4 of 6. One cell's values scatter about the glass's.", "atoms_in_the_cell": {"Al": 6, "La": 34, "O": 60}, "structure": {"method": "A learned potential's quench, last relaxed in r²SCAN+rVV10 by our DFT code.", "cubic_cell_side_angstrom": 11.82, "positions_angstrom": {"Al": [[11.18, 8.84, 0.87], [8.45, 2.54, 8.86], [0.74, 2.86, 11.16], [0.25, 1.76, 4.6], [5.3, 3.69, 6.02], [6.13, 5.98, 4.69]], "La": [[3.14, 6.01, 6.73], [4.27, 1.8, 0.67], [5.42, 3.77, 9.4], [8.31, 8.16, 9.96], [5.98, 8.92, 6.1], [5.35, 10.77, 10.63], [7.83, 3.88, 2.79], [2.86, 3.16, 3.48], [2.47, 9.67, 7.86], [9.52, 10.95, 4.17], [11.11, 8.78, 7.23], [3.51, 6.86, 3.19], [6.08, 6.26, 0.61], [2.51, 9.14, 0.47], [0.47, 8.38, 3.96], [8.56, 2.37, 5.77], [8.02, 11.33, 8.18], [10.82, 1.48, 1.75], [1.75, 2.34, 7.4], [11.37, 4.86, 5.36], [0.03, 5.72, 8.81], [0.03, 5.21, 1.82], [2.74, 5.2, 11.55], [8.91, 7.44, 3.52], [5.0, 0.73, 7.08], [8.1, 5.81, 7.26], [1.86, 0.2, 10.28], [10.47, 11.06, 10.54], [7.9, 9.86, 1.11], [9.12, 4.85, 11.15], [5.0, 7.45, 9.39], [7.67, 1.37, 11.79], [6.18, 0.51, 3.48], [2.63, 11.18, 4.19]], "O": [[0.55, 10.62, 9.06], [6.89, 5.91, 10.24], [5.79, 10.61, 8.2], [4.11, 2.94, 7.29], [7.13, 1.9, 7.87], [10.36, 9.11, 2.42], [2.9, 0.27, 8.13], [7.04, 7.9, 7.98], [1.15, 7.57, 8.12], [11.76, 4.47, 11.19], [9.2, 3.77, 7.88], [4.68, 10.94, 5.25], [7.78, 10.82, 10.58], [7.69, 3.25, 10.28], [0.35, 3.14, 3.42], [8.46, 5.97, 1.31], [10.19, 8.91, 5.12], [8.26, 11.71, 5.92], [6.32, 2.4, 1.8], [6.06, 5.92, 2.93], [1.27, 9.81, 5.74], [3.5, 9.26, 10.07], [1.2, 4.58, 7.12], [0.41, 10.16, 0.28], [10.52, 6.42, 6.87], [11.73, 1.33, 11.38], [9.28, 1.13, 9.46], [9.77, 6.41, 9.54], [5.8, 2.06, 5.27], [3.81, 7.06, 0.67], [6.79, 4.42, 5.2], [5.39, 1.38, 10.5], [1.95, 1.59, 5.07], [7.61, 9.76, 3.45], [3.36, 11.41, 0.1], [2.57, 9.13, 2.89], [9.33, 3.12, 1.03], [9.61, 9.69, 8.65], [4.14, 8.12, 7.4], [4.72, 4.22, 11.71], [11.18, 2.31, 5.97], [3.84, 1.06, 2.93], [0.5, 7.47, 1.05], [3.56, 5.63, 9.4], [1.65, 2.64, 9.69], [6.26, 11.52, 1.11], [9.31, 4.29, 4.53], [4.06, 4.49, 4.94], [7.45, 7.05, 5.27], [11.66, 0.32, 3.7], [10.98, 6.4, 3.51], [4.82, 7.11, 5.08], [9.38, 11.75, 0.95], [9.82, 8.9, 11.59], [8.54, 1.48, 3.55], [5.68, 5.02, 7.38], [6.38, 8.5, 11.51], [2.27, 5.13, 2.24], [1.98, 2.91, 0.61], [1.77, 6.62, 4.82]]}}, "density": {"method": "The volume that VASP's r²SCAN+rVV10 gave after the learned potential's quench.", "known_error": "It was 4% from the measured density (root mean square) in 45 oxide glasses and dense films.", "g_per_cm3": 5.88}, "thermal_conductivity": {"method": "Calculated by the harmonic theory of Allen and Feldman, in r²SCAN+rVV10 without spin, by our plane-wave PAW DFT code. That relaxed the cell's atoms again at its volume, to 0.003 eV/Å, and found its force constants by perturbation theory, at 500 eV and Γ. They were interpolated to 4×4×4 wavevectors, with the long-ranged forces of the Born charges. A mode's diffusivity sums its couplings to the others by the heat flux, and we gave that sum's delta function a Gaussian's standard deviation of 0.83 meV, which is four spacings of the lower half of the modes. The modes have Bose–Einstein statistics, and the structure is frozen at every temperature. Anharmonicity, the long free paths of sound waves, any electrons' heat and a film's interfaces are left out.", "known_error": "It usually reads low, and it failed its check on films. For about 55 bulk oxide glasses at room temperature, it gave a median 0.8 of the measured value, and 0.65 to 1.1 for eight in ten. About a quarter of those were measured as diffusivities, which we multiplied by our own heat capacities. For 19 oxide and nitride films the median was 0.8 too, but that range was 0.5 to 1.6, and it predicted the changes between one laboratory's films no better than assuming none. In–Zn and In–Ga–Zn oxides read 0.45 to 0.75, and no oxide of Hf or Zr could be checked. Other temperatures are nearly unchecked, and the cold values can be much lower still, as Si₃N₄'s was at 100 K.", "cautions": ["Some of these results are doubtful; see the notes after them."], "at_300_k_w_per_m_k": 0.715, "along_x_y_and_z_at_300_k_w_per_m_k": [0.697, 0.707, 0.742], "by_temperature_w_per_m_k": {"100 K": 0.433, "150 K": 0.557, "200 K": 0.634, "250 K": 0.683, "300 K": 0.715, "400 K": 0.753, "500 K": 0.772, "600 K": 0.783}, "notes_on_the_results": {"cautions": ["In this cell, some interpolated modes away from Γ are imaginary, and are left out."]}}, "dielectric_response": {"method": "Perturbation theory in r²SCAN+rVV10 by our DFT code, on a shifted 2×2×2 mesh, with the ions' part from the harmonic modes at Γ. One soft mode can dominate that part in a cell.", "known_error": "These weren't themselves checked against measurements. In 356 oxide cells both constants were a median 2% above those of a method in VASP, whose static constant erred by about 25% against measured oxides. That one was 1.6 to 1.8 times too high for five of nine films with much La or Zr, and only 0.4 to 0.6 of the four highest measured constants, those of Nb₂O₅, SrTa₂O₆, LaLuO₃ and a bismuth borate.", "electronic_dielectric_constant": 4.1, "static_dielectric_constant": 28.9, "mean_born_charges_e": {"Al": 2.62, "La": 4.02, "O": -2.54}}, "run_times": ["r²SCAN+rVV10 relaxation, perturbation theory with a field and Allen–Feldman sums in our DFT code (100 atoms): 765 s on 16 vCPUs (AMD EPYC)."]}